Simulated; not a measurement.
{"formula": "Lu2CoGa3", "space_group": "P-3m1", "property": "orbital make-up of the electronic states", "method": {"name": "r²SCAN, with Löwdin's projections of the states", "program": "our DFT code", "known_error": "In our tests on 61 crystals, our DFT code and VASP agreed within 0.05 eV on a centre and 1 point on a share nine times in ten, but another choice of orbitals often changes a share by 10 to 60% of itself, and typically moves a centre by 0.1 eV, or by 0.3 for an early metal's d and 0.7 for a metal's p."}, "notes": ["Our DFT code projects the states on free atoms' orbitals, made orthogonal by Löwdin's method, and our own script averages over energy, so counts and shares are approximate.", "A shell's centre is the mean energy of the middle 80% of its filled states, over all its element's atoms, and its marks are the means around their 10% and 90% points. Its count includes its share of the bonds, so a formally empty shell has one too.", "Energies are from the Fermi level, and states are counted down to −12 eV, or −17 for Lu 5d, Ga 4s and Ga 4p. A shell may have gaps between its marks, so its centre is a mean and needn't be a level. Weight in a distant band can pull a mark far out, and the centre too.", "Densities of states are of both spins, and are converged to about 5%, except beside narrow peaks and in dips. Those at the Fermi level are averaged over about 0.1 eV, so beside a steep edge they take in its tail.", "The rest of the states lies in shells that aren't named, such as most elements' outer s, or in no orbital, as between the atoms. Most metals' empty p shells aren't projected on, so their neighbours' counts and shares take in part of that weight.", "The d shell of Lu is wide enough to take in part of the neighbours' states, so its weight in the filled states and at the Fermi level can be too high.", "r²SCAN puts Lu's filled 4f levels too high, so their centre is too shallow.", "These states are calculated without spin–orbit coupling, which would split Lu 4f.", "The remaining notes are on the crystal's structure and ground state.", "A real form can lie above another if it is made at high pressure or temperature. DFT can also misrank two forms, as r²SCAN puts rutile above anatase, and hcp Co above bcc.", "r²SCAN puts the magnetic metals Cr, Fe and Co too low in energy beside many of their compounds, so one that has been made can seem unstable, most of all where that element is among its competing phases.", "r²SCAN can give a metal moments that are too large, or that the real one lacks, and can choose the wrong order."], "caution": "The crystal's structure or ground state is in some doubt; see the notes after the results.", "values": {"filled_shells": {"Lu 5d": {"electrons_per_atom": 2.2, "centre_eV": -2.75, "lower_mark_eV": -7.3, "upper_mark_eV": -0.6}, "Lu 4f": {"electrons_per_atom": 14.0, "centre_eV": -4.99, "lower_mark_eV": -5.0, "upper_mark_eV": -4.9}, "Co 3d": {"electrons_per_atom": 7.8, "centre_eV": -2.05, "lower_mark_eV": -3.5, "upper_mark_eV": -0.8}, "Ga 4s": {"electrons_per_atom": 1.0, "centre_eV": -7.01, "lower_mark_eV": -9.5, "upper_mark_eV": -2.9}, "Ga 4p": {"electrons_per_atom": 2.3, "centre_eV": -3.11, "lower_mark_eV": -7.3, "upper_mark_eV": -0.9}}, "states_at_the_fermi_level_per_eV_per_atom": 0.28, "mean_states_per_eV_per_atom_in_ranges_from_the_fermi_level": {"−1.5 to 0 eV": 0.67, "−0.3 to 0 eV": 0.29, "0 to 0.3 eV": 0.3, "0 to 1.5 eV": 0.54}, "shares_at_the_fermi_level_percent": {"Lu 5d": 41, "Co 3d": 29, "Ga 4p": 19, "Ga 4s": 3, "the rest": 8}, "states_at_the_fermi_level_per_eV_per_atom_of_its_element": {"Lu 5d": 0.35, "Lu 4f": 0.002, "Co 3d": 0.49, "Ga 4s": 0.014, "Ga 4p": 0.11}}, "structure": {"cell": {"a": 8.627, "c": 6.695}, "sites": [["Lu", "2c", 0, 0, 0.248], ["Lu", "6i", 0.4715, 0.5285, 0.2483], ["Co", "2d", "1/3", "2/3", 0.6006], ["Co", "2d", "1/3", "2/3", 0.9591], ["Ga", "6i", 0.1703, 0.8297, 0.5464], ["Ga", "6i", 0.1719, 0.8281, 0.9505]], "relaxed_in": "r²SCAN", "starting_structure": "a measured one from the Crystallography Open Database"}, "ground_state": {"method": "r²SCAN", "program": "our DFT code", "energy_above_hull_meV_per_atom": 15, "magnetic_order": "antiferromagnetic"}, "notes_on_the_results": {"notes": ["Within 1.5 eV of the Fermi level the density of states, per eV and atom and averaged over about 0.1 eV, is highest (1.08) at −1.25 eV. Within 1.5 eV of the Fermi level it is lowest (0.27) at −0.10 eV.", "The remaining notes are on the crystal's structure and ground state.", "The crystal's relaxation began in space group P6_3/mmc with 24 atoms in the primitive cell, and didn't keep that symmetry.", "Started from a learned potential's guess instead, DFT relaxes the crystal into another form, with space group P6_3/mmc and 18.15 Å³ per atom, which is 15 meV per atom lower.", "Another structure of this formula, a measured one (COD 1527419) in space group P6_3/mmc, lies 15 meV per atom below the crystal."]}, "run_times": {"this_property": ["Our DFT code, r²SCAN single point with density of states (48 atoms, 5×5×5 k-mesh, 9×9×9 k-mesh for the density of states, spin-polarised): 56 min on 16 vCPUs (AMD EPYC)."]}}